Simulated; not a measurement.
{"formula": "CsNI", "space_group": "C2/m", "property": "band gap", "method": {"name": "HSE06, without phonons or spin–orbit coupling, but for the values that name the coupling", "program": "dft"}, "notes": ["The change that spin–orbit coupling makes to the gap is from HSE06 made self-consistent with it.", "Coordinates of k are in the reciprocal axes of the conventional cell."], "caution": "The crystal's structure or ground state is in some doubt; see the notes after the results.", "values": {"band_gap_eV": 4.43, "gap_type": "indirect", "valence_top_at": "zone-boundary point k = (1, 0, 0)", "conduction_bottom_at": "zone-boundary point k = (0.5, 0.5, −0.5)", "least_direct_gap_eV": 4.55, "least_direct_gap_at": "Γ", "band_gap_with_spin_orbit_eV": 4.1, "least_direct_gap_with_spin_orbit_eV": 4.21}, "structure": {"cell": {"a": 20.119, "b": 5.376, "c": 5.385, "beta": 105.01}, "sites": [["Cs", "4i", 0.1513, 0, 0.1551], ["N", "4i", -0.0052, 0, 0.3953], ["I", "4i", 0.3464, 0, 0.3426]], "relaxed_in": "r²SCAN+rVV10", "starting_structure": "a calculated one from the Alexandria database"}, "ground_state": {"method": "r²SCAN+rVV10", "program": "dft", "energy_above_hull_meV_per_atom": 72, "band_gap_eV": 3.46, "band_gap_with_spin_orbit_eV": 3.15, "magnetic_order": "none"}, "notes_on_the_results": {"notes": ["The remaining notes are on the crystal's structure and ground state.", "The crystal's relaxation moved far from the starting structure."], "on_the_method": {"known_error": "In our tests on ten ionic halides to which it gave 4 to 6 eV, HSE06 was 1.1 to 2.6 eV narrower than the measured band gap."}}, "run_times": {"this_property": ["HSE06 single point with band energies, 2 runs (6 atoms): 12 s (20 k-points, bands at 5 k-points) and 13 s (15 k-points, bands at 2 k-points) on 16 vCPUs (Intel Xeon).", "HSE06+SOC single point with band energies (6 atoms, 15 k-points, bands at 2 k-points): 47 s on 16 vCPUs (Intel Xeon).", "Together these used 19 vCPU-minutes."]}}